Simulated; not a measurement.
{"formula": "Ba2ZnWO6", "space_group": "Fm-3m", "property": "surface energy and band edges", "of": {"face": "(1 0 0)", "terminations": ["ZnWO4, with O at 1.93 Å beneath it as cut", "O, with 2 Ba at 0.10 Å beneath it as cut"]}, "method": {"name": "r²SCAN on a slab, with HSE06 for the band edges that are marked so", "program": "dft", "known_error": "In our tests on ten faces, ionisation energies were on average 0.4 eV off in HSE06 and 0.8 in r²SCAN, and up to 1.1 and 1.7 too low (MgO), and seven faces' affinities 0.3 and 0.4 eV off on average, and up to 0.9 and 1.2; the surface energy is untested."}, "notes": ["The band edges are the crystal's own, and leave out the face's states in the gap, which either side may hold.", "The cut breaks 24.2 Ba–O (2.87 Å), 3.0 W–O (1.93 Å) and 3.0 Zn–O (2.14 Å) bonds per nm², for the two new faces together.", "The slab's two sides differ, so its energy and stress are their means, and any pair of numbers is in the order of the terminations.", "The slab is bare and stoichiometric. A learned potential (PET-OMat) chose its cut and starting positions, from which r²SCAN relaxed it, with its middle held. A reconstruction may have been missed.", "The values leave out spin–orbit coupling.", "The remaining notes are on the crystal's structure and ground state.", "In a wide-gap oxide of Ti, V, Nb, Ta, Mo or W, the gap in r²SCAN is typically 0 to 15% below the measured edge of absorption, by our tests."], "values": {"mean_surface_energy_J_per_m2": 1.19, "ionisation_energy_eV": [7.02, 4.09], "electron_affinity_eV": [3.59, 0.66], "ionisation_energy_hse06_eV": [7.73, 4.83], "electron_affinity_hse06_eV": [3.22, 0.32], "filled_surface_states_above_valence_top_eV": 0.82, "mean_tensile_surface_stress_averaged_over_directions_N_per_m": 1.9, "outer_atoms_move_out_from_slab_middle_A": [{"Zn": -0.05, "W": -0.18, "O": -0.01}, {"O": 0.03}]}, "structure": {"cell": {"a": 8.126}, "sites": [["Ba", "8c", 0.25, 0.25, 0.25], ["Zn", "4a", 0, 0, 0], ["W", "4b", 0.5, 0.5, 0.5], ["O", "24e", 0.2627, 0, 0]], "relaxed_in": "r²SCAN", "starting_structure": "a calculated one from the Materials Project", "slab": {"atoms": 50, "thickness_A": 20.3, "surface_cell": {"a": 5.75, "b": 5.75, "gamma": 90.0}}}, "ground_state": {"method": "r²SCAN", "program": "dft", "energy_above_hull_meV_per_atom": 0, "magnetic_order": "none"}, "notes_on_the_results": {"notes": ["Another cut of this face gives 1.15 J/m²."]}, "run_times": {"this_property": ["The learned potential PET-OMat, first guess at the structure, which DFT may not use (10 atoms): 10 s on 4 vCPUs (AMD EPYC).", "The learned potential PET-OMat, screening and relaxations of candidate slabs, 3 runs (at most 128 atoms): from 56 s (1 face) to 8.3 min (7 faces) on 16 vCPUs (AMD EPYC), summing to 11 min.", "r²SCAN relaxation in a fixed cell, 8 runs (cell with vacuum): from 11 s (30 atoms, 9 k-points, 5 steps) to 69 s (100 atoms, 6 k-points, 6 steps) on 16 vCPUs, summing to 4.0 min.", "r²SCAN single point, 11 runs: from 8 s (10 atoms, 96 k-points) to 48 s (50 atoms, 16 k-points, cell with vacuum) on 4 vCPUs (AMD EPYC), summing to 5.0 min.", "r²SCAN single point, 5 runs (cell with vacuum): from 16 s (60 atoms, 6 k-points) to 59 s (100 atoms, 12 k-points) on 16 vCPUs (AMD EPYC), summing to 2.3 min.", "r²SCAN single point with band energies, 4 runs (cell with vacuum): from 35 s (50 atoms, 16 k-points, bands at 17 k-points) to 2.0 min (100 atoms, 12 k-points, bands at 18 k-points) on 16 vCPUs (AMD EPYC), summing to 4.1 min.", "r²SCAN single point with band energies (10 atoms, 4×4×4 k-mesh, bands at 1 k-point): 5 s on 4 vCPUs (AMD EPYC).", "HSE06 single point with band energies (10 atoms, 4×4×4 k-mesh, bands at 1 k-point): 14 s on 16 vCPUs (AMD EPYC).", "HSE06 single point, 4 runs (cell with vacuum): from 1.9 min (30 atoms, 9 k-points) to 23 min (60 atoms, 6 k-points) on 16 vCPUs (AMD EPYC), summing to 35 min.", "Together these used 15 vCPU-hours.", "These runs were for 4 cuts of its faces together."]}}